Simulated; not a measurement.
{"formula": "NbOF3", "space_group": "Cmcm", "property": "orbital make-up of the electronic states", "method": {"name": "r²SCAN+rVV10, with Löwdin's projections of the states", "program": "our DFT code", "known_error": "In our tests on 61 crystals, our DFT code and VASP agreed within 0.05 eV on a centre and 1 point on a share nine times in ten, but another choice of orbitals often changes a share by 10 to 60% of itself, and typically moves a centre by 0.1 eV, or by 0.3 for an early metal's d and 0.7 for a metal's p."}, "notes": ["Our DFT code projects the states on free atoms' orbitals, made orthogonal by Löwdin's method, and our own script averages over energy, so counts and shares are approximate.", "A shell's centre is the mean energy of the middle 80% of its filled states, over all its element's atoms, and its marks are the means around their 10% and 90% points. Its count includes its share of the bonds, so a formally empty shell has one too.", "What a shell has below the lowest energy that is counted, as in the 2s bands of N, O and F, is left out, so its count can be short.", "Energies are from the valence-band top, and states are counted down to −12 eV. A shell may have gaps between its marks, so its centre is a mean and needn't be a level. Weight in a distant band can pull a mark far out, and the centre too.", "The shares of the highest filled and the lowest empty state are means over any states that are degenerate with them. Those within 0.3 eV can differ, since a flatter band nearby can outweigh that state.", "The rest of the states lies in shells that aren't named, such as most elements' outer s, or in no orbital, as between the atoms. Most metals' empty p shells aren't projected on, so their neighbours' counts and shares take in part of that weight.", "The remaining notes are on the crystal's structure and ground state.", "In a wide-gap oxide of Ti, V, Nb, Ta, Mo or W, the gap in r²SCAN+rVV10 is typically 0 to 15% below the measured edge of absorption, by our tests."], "values": {"filled_shells": {"Nb 4d": {"electrons_per_atom": 2.3, "centre_eV": -3.59, "lower_mark_eV": -5.2, "upper_mark_eV": -1.8}, "O 2p": {"electrons_per_atom": 4.7, "centre_eV": -1.88, "lower_mark_eV": -4.2, "upper_mark_eV": -0.5}, "F 2p": {"electrons_per_atom": 5.5, "centre_eV": -2.4, "lower_mark_eV": -4.3, "upper_mark_eV": -1.1}}, "shares_within_0.3_eV_of_the_valence_band_top_percent": {"O 2p": 89, "F 2p": 9, "Nb 4d": 2, "the rest": 1}, "shares_within_0.3_eV_of_the_conduction_band_bottom_percent": {"Nb 4d": 94, "F 2p": 2, "O 2p": 2, "the rest": 1}, "shares_of_the_highest_filled_state_percent": {"O 2p": 90, "F 2p": 9, "the rest": 1}, "shares_of_the_lowest_empty_state_percent": {"Nb 4d": 98, "F 2p": 1, "the rest": 1}}, "structure": {"cell": {"a": 8.184, "b": 5.575, "c": 5.615}, "sites": [["Nb", "4c", 0, 0.2236, 0.25], ["O", "4a", 0, 0, 0], ["F", "4b", 0, 0.5, 0], ["F", "8g", 0.224, 0.2902, 0.25]], "relaxed_in": "r²SCAN+rVV10", "starting_structure": "a calculated one from the Open Quantum Materials Database"}, "ground_state": {"method": "r²SCAN+rVV10", "program": "our DFT code", "energy_above_hull_meV_per_atom": 0, "magnetic_order": "none"}, "run_times": {"this_property": ["Our DFT code, r²SCAN+rVV10 single point with density of states (10 atoms, 180 k-points, 1,440-point k-mesh for the density of states): 11 s on 16 vCPUs (AMD EPYC)."]}}